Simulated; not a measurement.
{"formula": "Cu2InAlTe4", "space_group": "I-42m", "property": "surface energy and band edges", "of": {"face": "(1 1 0)", "terminations": ["Te, with 2 Cu at 0.11 Å beneath it as cut", "InAlTe2, with Te at 2.05 Å beneath it as cut"]}, "method": {"name": "r²SCAN+rVV10 on a slab", "program": "dft"}, "notes": ["The cut breaks 3.8 Cu–Te (2.57 Å), 1.9 Al–Te (2.64 Å) and 1.9 In–Te (2.81 Å) bonds per nm², for the two new faces together.", "The slab's two sides differ, so its energy and stress are their means, and any pair of numbers is in the order of the terminations.", "The slab is bare and stoichiometric. A learned potential (PET-OMat) chose its cut.", "The values leave out spin–orbit coupling.", "The remaining notes are on the crystal's structure and ground state.", "r²SCAN+rVV10 puts Cu's and Ag's filled d levels too high, so such a compound's gap is typically 0.6 to 1.1 eV too narrow, and can close.", "With spin–orbit coupling a gap in r²SCAN+rVV10 is usually too narrow, so it needn't be nearer the real one than the gap without."], "caution": "Some of these results are doubtful; see the notes after them.", "structure": {"cell": {"a": 6.1, "c": 12.197}, "sites": [["Cu", "4d", 0, 0.5, 0.25], ["In", "2a", 0, 0, 0], ["Al", "2b", 0, 0, 0.5], ["Te", "8i", 0.2372, 0.2372, 0.3638]], "relaxed_in": "r²SCAN+rVV10", "starting_structure": "a calculated one from the Alexandria database", "slab": {"atoms": 40, "thickness_A": 21.6, "surface_cell": {"a": 7.47, "b": 7.47, "gamma": 109.5}}}, "values": {"mean_surface_energy_J_per_m2": null, "ionisation_energy_eV": null, "electron_affinity_eV": null}, "ground_state": {"method": "r²SCAN+rVV10", "program": "dft", "energy_above_hull_meV_per_atom": 3, "magnetic_order": "none"}, "notes_on_the_results": {"notes": ["As cut, the slab has an electric field inside, from a polar cut or from charge that passes between its sides, and it wasn't relaxed. Another termination of this face needn't have one. Such a field tilts a slab's levels, and makes its energy depend on its thickness. So its figures are unreliable, and none is given as a value."], "on_the_method": {"known_error": "None applies, since it gives no value."}}, "run_times": {"this_property": ["The learned potential PET-OMat, first guess at the structure, which DFT may not use (8 atoms): 8 s on 4 vCPUs (Intel Xeon).", "The learned potential PET-OMat, screening and relaxations of candidate slabs, 4 runs (at most 128 atoms): from 43 s (1 face) to 5.6 min (12 faces) on 16 vCPUs, summing to 8.4 min.", "r²SCAN+rVV10 relaxation in a fixed cell, 7 runs (cell with vacuum): from 43 s (24 atoms, 16 k-points, 4 steps) to 7.1 min (48 atoms, 15 k-points, 10 steps) on 16 vCPUs, summing to 23 min.", "r²SCAN+rVV10 single point, 23 runs: from 21 s (16 atoms, 64 k-points) to 13 min (80 atoms, 32 k-points, cell with vacuum) on 16 vCPUs, summing to 61 min.", "r²SCAN+rVV10 single point, 5 runs: from 20 s (8 atoms, 128 k-points) to 42 s (8 atoms, 150 k-points) on 4 vCPUs (Intel Xeon), summing to 2.7 min.", "r²SCAN+rVV10 single point with band energies, 2 runs (cell with vacuum): 23 s (32 atoms, 25 k-points, bands at 16 k-points) and 4.0 min (96 atoms, 9 k-points, bands at 14 k-points) on 16 vCPUs (AMD EPYC).", "r²SCAN+rVV10 single point with band energies (8 atoms, 75 k-points, bands at 1 k-point): 11 s on 4 vCPUs (Intel Xeon).", "HSE06 single point with band energies (8 atoms, 75 k-points, bands at 2 k-points): 12 s on 16 vCPUs (AMD EPYC).", "HSE06 single point, 3 runs (cell with vacuum): from 83 s (24 atoms, 9 k-points) to 18 min (48 atoms, 6 k-points) on 16 vCPUs (Intel Xeon), summing to 32 min.", "Together these used 35 vCPU-hours.", "These runs were for 6 cuts of its faces together."]}}